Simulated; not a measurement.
{"formula": "Sc", "space_group": "P6_3/mmc", "property": "the elastic constants, and the bulk, shear and Young's moduli", "method": {"name": "small strains, starting from the crystal as relaxed in BEEF-vdW", "program": "VASP 6.6.1", "run_in": "BEEF-vdW", "as_run": ["VASP strained the relaxed crystal, in BEEF-vdW."], "in_general": "The cell is strained slightly along each independent direction, its atoms are relaxed, and the elastic constants are read from the stresses, in the ground state's own method and magnetic order. The moduli are Hill's means for a dense polycrystal at 0 K. They say how a perfect crystal gives at first, and nothing of when it yields or breaks. Our DFT code, VASP or ABINIT gives the forces and stresses, and our own scripts fit the constants to them. Outside our DFT code they also relax the atoms, and they correct VASP's stress for its cutoff."}, "notes": ["VASP strained the relaxed crystal, in BEEF-vdW."], "values": {"bulk_modulus_in_GPa": 53, "shear_modulus_in_GPa": 30, "Young's_modulus_in_GPa": 76}, "structure": {"cell": {"a": 3.298, "c": 5.226}, "sites": [["Sc", "2c", "1/3", "2/3", 0.25]], "relaxed_in": "BEEF-vdW", "starting_structure": "a measured one from the Crystallography Open Database"}, "notes_on_the_results": {"notes": ["Elastic constants in GPa (atoms relaxed under strains of about 2%, x along a and y in the plane of a and b): C₁₁ = 94.0, C₁₂ = 35.4, C₁₃ = 35.8, C₃₃ = 78.5, C₄₄ = 34.2.", "A polycrystal, by Hill's mean: bulk modulus 53.2 GPa, shear modulus 29.9 GPa, Young's modulus 75.5 GPa, Poisson's ratio 0.26."]}, "run_times": {"this_calculation": ["The learned potential PET-OMat, finite-difference Hessian to precondition DFT's relaxation, 5 runs (2 atoms): 1 to 9 s each on 4 vCPUs (AMD EPYC), summing to 21 s.", "VASP, BEEF-vdW relaxation in a fixed cell for the elastic constants, 5 runs (2 atoms, 10,000 k-points, spin-polarised): from 76 s (1 step) to 34 min (3 steps) on 16 vCPUs, summing to 69 min.", "Together these used 18 vCPU-hours."]}}